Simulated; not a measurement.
{"formula": "SrBiCuS3", "space_group": "Cmcm", "property": "relaxed structure and formation energy", "method": {"name": "r²SCAN", "program": "dft", "known_error": "On compounds other than oxides and halides in our tests, it missed measured formation enthalpies by 0.06 eV per atom and volumes by 1.6% on average. Its competing phases and elements may have used any of our builds. Put on one zero, their energies agreed within 0.13 meV per atom in nine of ten, but about one magnetic run in fifty ended in another state."}, "notes": ["A learned potential took the relaxation's first steps, and DFT finished it. No distortion of lower symmetry was looked for, except any that an order of spins or orbitals brings, so the crystal may be unstable against one.", "The values with spin–orbit coupling rest on a further run, with no atom moved. All the others leave it out. In our tests on four compounds of Pb, formation energies lay 0.12 eV per atom below measured enthalpies on average without the coupling, and 0.03 below with it.", "The hull is built from a list of measured and predicted phases of these elements, in the same method. Most of those were relaxed by a learned potential and then loosely by DFT, which in a few left the potential's cell as it was.", "In our tests the cohesive energies of 22 transition metals missed by 0.4 eV per atom on average, and a compound carries its elements' errors in proportion.", "Without spin–orbit coupling, which lowers free atoms of Tl, Pb, Bi and Po, the cohesive energy is too high.", "A label such as S1 counts that element's sites, in the structure's order.", "r²SCAN puts Cu's and Ag's filled d levels too high, so such a compound's gap is typically 0.6 to 1.1 eV too narrow, and can close.", "With spin–orbit coupling a gap in r²SCAN is usually too narrow, so it needn't be nearer the real one than the gap without."], "caution": "Some of these results are doubtful; see the notes after them.", "values": {"formation_energy_eV_per_atom": -1.051, "energy_above_hull_meV_per_atom": 17, "cohesive_energy_eV_per_atom": 3.86, "band_gap_eV": 1.77, "gap_is_direct": false, "least_direct_gap_eV": 1.83, "density_g_per_cm3": 5.56, "volume_Å3_per_atom": 22.71, "magnetic_order": "none", "formation_energy_with_spin_orbit_eV_per_atom": -0.989, "band_gap_with_spin_orbit_eV": 0.99, "least_direct_gap_with_spin_orbit_eV": 1.06, "dimensions_of_bonding": 3, "is_polar": false, "nearest_neighbours_Å": {"Cu–S": 2.36, "Bi–S": 2.8, "Sr–S": 3.01}, "neighbours": {"Sr": "8 S (2 at 3.01, 4 at 3.09 and 2 at 3.65 Å) and 3 Cu (2 at 3.50 and 1 at 3.64 Å) [1 more S at 4.26 Å]", "Bi": "6 S (2 at 2.80 and 4 at 2.82 Å) [BiS₆ octahedron]", "Cu": "4 S (2 at 2.36 and 2 at 2.43 Å) [CuS₄ tetrahedron]", "S1": "2 Cu at 2.43 Å (110° apart), 2 Bi at 2.80 Å and 2 Sr at 3.01 Å", "S2": "1 Cu at 2.36 Å, 2 Bi at 2.82 Å and 3 Sr (2 at 3.09 and 1 at 3.65 Å)"}, "shortest_distances_of_other_pairs_Å": {"Bi–Cu": 3.32, "Sr–Sr": 3.99, "Bi–Bi": 3.99, "Cu–Cu": 3.99}, "lowest_mixture_of_other_formulas": [{"formula": "Sr4Bi6S13", "space_group": "P2_1/m", "share_of_atoms": 0.639, "formation_energy_eV_per_atom": -1.153, "structure_is_by_analogy": true}, {"formula": "Cu3S2", "space_group": "P-42_1m", "share_of_atoms": 0.208, "formation_energy_eV_per_atom": -0.267, "structure_is_by_analogy": true}, {"formula": "SrS", "space_group": "Fm-3m", "share_of_atoms": 0.111, "formation_energy_eV_per_atom": -2.464, "structure_is_from": "the Materials Project"}, {"formula": "Cu", "share_of_atoms": 0.042}], "energy_above_that_mixture_meV_per_atom": 15}, "structure": {"cell": {"a": 3.994, "b": 13.014, "c": 10.488}, "sites": [["Sr", "4c", 0, 0.2515, 0.25], ["Bi", "4a", 0, 0, 0], ["Cu", "4c", 0, 0.531, 0.25], ["S", "4c", 0, 0.9242, 0.25], ["S", "8f", 0, 0.3587, 0.5719]], "relaxed_in": "r²SCAN", "before_relaxation": {"source": "a calculated one, made by putting other elements into a structure from the Materials Project or the Crystallography Open Database and relaxing it with the learned potential PET-OMat", "space_group": "Cmcm", "cell": {"a": 4.001, "b": 13.097, "c": 10.538}, "sites": [["Sr", "4c", 0, 0.2487, 0.25], ["Bi", "4a", 0, 0, 0], ["Cu", "4c", 0, 0.5284, 0.25], ["S", "4c", 0, 0.921, 0.25], ["S", "8f", 0, 0.3591, 0.5727]]}}, "notes_on_the_results": {"notes": ["In a separate calculation of its elastic constants at 0 K, a strain lowered the structure's energy, so it came out mechanically unstable. These values are for it undistorted.", "Through its 8 S, Sr shares faces with 2 Sr, edges with 4 Sr, 6 Bi and 3 Cu, and corners with 4 Bi and 4 Cu. Through its 6 S, Bi shares edges with 6 Sr, 2 Bi and 4 Cu, and corners with 4 Sr and 2 Bi (Bi–S–Bi 139°). Through its 4 S, Cu shares edges with 3 Sr and 4 Bi, and corners with 4 Sr and 2 Cu (Cu–S–Cu 110°).", "The formation energy is relative to fcc Sr (ferromagnetic in r²SCAN, unlike the real metal; the moments lower that metal by about 8 meV per Sr atom), rhombohedral Bi, fcc Cu and orthorhombic S₈.", "The crystal lies 17 meV per atom above another structure of this formula, one built by analogy with a form of SrLaCuS₃, in space group Pnma. That structure has a formation energy of −1.068 eV per atom and 22.5 Å³ per atom, and is listed with 24 atoms in its primitive cell. On its own mesh of k-points, that structure's gap is 1.3 eV in r²SCAN.", "No moments survive from a start with parallel spins.", "The band gap is indirect, from a point near k = (0.11, 0, 0.33) to the zone-boundary point k = (0.5, 0.5, 0). The least direct gap lies at a point near k = (0, 0.5, 0). Here k is in the reciprocal axes of the conventional cell."]}, "run_times": {"relaxation_and_ground_state": ["The learned potential PET-MAD, first guess at the structure, which DFT may not use (12 atoms): 14 s on 4 vCPUs (Intel Xeon).", "r²SCAN single point, 3 runs (12 atoms): from 11 s (24 k-points) to 26 s (180 k-points) on 4 vCPUs (Intel Xeon), summing to 58 s.", "r²SCAN relaxation (12 atoms, 48 k-points, 5 steps): 25 s on 4 vCPUs (Intel Xeon).", "r²SCAN single point with band energies, 2 runs (12 atoms, 48 k-points): 23 s (bands at 26 k-points) and 38 s (bands at 51 k-points) on 4 vCPUs (Intel Xeon).", "r²SCAN+SOC single point with band energies, 2 runs (12 atoms, 24 k-points): 16 s (bands at 12 k-points) and 21 s (with a search for the band edges over many further k-points) on 16 vCPUs (Intel Xeon).", "Together these used 20 vCPU-minutes."]}}